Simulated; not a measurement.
{"formula": "Cs2NiVS4", "space_group": "C2/c", "property": "altermagnetism and spin splitting", "method": {"name": "r²SCAN+rVV10", "program": "dft", "known_error": "Its classing of a given order agreed with a second analysis for all 137 antiferromagnets in our tests, so it is as sure as the calculated order and structure."}, "notes": ["These values belong to the calculated collinear order, which may well not be the real one, and another order would have others.", "The remaining notes are on the crystal's structure and ground state.", "r²SCAN's large moments can open a gap in a chalcogenide or pnictide of Fe, Co or Ni that is really a metal, as FeSe is, though a real gap may also be over twice as wide.", "r²SCAN+rVV10 can choose the wrong magnetic order, or give one to a crystal that really has none."], "values": {"is_altermagnet": false, "largest_spin_moment_within_a_sphere_μB": 0.81}, "structure": {"cell": {"a": 13.649, "b": 5.372, "c": 13.752, "beta": 117.78}, "sites": [["Cs", "8f", 0.164, 0.2413, 0.0816], ["Ni", "4e", 0, 0.0043, 0.25], ["V", "4e", 0, 0.4955, 0.25], ["S", "8f", 0.0767, 0.2597, 0.6788], ["S", "8f", 0.1227, 0.2597, 0.3748]], "relaxed_in": "r²SCAN+rVV10", "starting_structure": "a calculated one from the Alexandria database"}, "ground_state": {"method": "r²SCAN+rVV10", "program": "dft", "energy_above_hull_meV_per_atom": 0, "magnetic_order": "antiferromagnetic"}, "notes_on_the_results": {"notes": ["In the calculated order, spins are opposed in all of the Ni–Ni pairs at 5.37 Å and in half at 6.88 Å. The real crystal's pattern can be another.", "It isn't an altermagnet, since a translation takes one spin's atoms to the other's, which makes the two spins' bands the same at every k-point. None of the orders that were searched is one.", "The remaining notes are on the crystal's structure and ground state.", "The crystal's relaxation began in space group Fddd with 16 atoms in the primitive cell, and didn't keep that symmetry."]}}